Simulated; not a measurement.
{"formula": "Co2CrTi3(PO4)6", "space_group": "R3", "property": "a calculation that gave no result", "of": {"calculation": "a slab", "settings": {"faces": 3, "most_electrons": 3000, "hybrid_electrons": 1200, "states": true, "thickness": 12, "hybrid": true}, "face": "(1 1 -2 6)"}, "method": {"name": "a slab, for the crystal as relaxed in r²SCAN+U (U = 2.3 eV on Co, 1 eV on Cr and 1.4 eV on Ti)", "program": "dft"}, "notes": ["The remaining notes are on the crystal's structure and ground state.", "In our tests on oxides, the gap in r²SCAN with a U missed measured ones by 0.5 eV on average, and was about as often too wide as too narrow.", "r²SCAN+U can choose the wrong magnetic order, or give one to a crystal that really has none."], "caution": "Some of these results are doubtful; see the notes after them.", "structure": {"cell": {"a": 8.566, "c": 20.526}, "sites": [["Co", "3a", 0, 0, -0.0006], ["Co", "3a", 0, 0, 0.4983], ["Cr", "3a", 0, 0, 0.6389], ["Ti", "3a", 0, 0, 0.1448], ["Ti", "3a", 0, 0, 0.3572], ["Ti", "3a", 0, 0, 0.8538], ["P", "9b", 0.0038, 0.2938, 0.7473], ["P", "9b", 0.0009, 0.703, 0.2504], ["O", "9b", 0.017, 0.1956, 0.8082], ["O", "9b", 0.004, 0.1975, 0.6862], ["O", "9b", 0.0032, 0.7994, 0.312], ["O", "9b", 0.0231, 0.1912, 0.4247], ["O", "9b", 0.0117, 0.8334, 0.9215], ["O", "9b", 0.1477, 0.6754, 0.8569], ["O", "9b", 0.1698, 0.4869, 0.7431], ["O", "9b", 0.1694, 0.6854, 0.24]], "relaxed_in": "r²SCAN+U (U = 2.3 eV on Co, 1 eV on Cr and 1.4 eV on Ti)", "starting_structure": "a calculated one from the Materials Project"}, "ground_state": {"method": "r²SCAN+U", "program": "dft", "energy_above_hull_meV_per_atom": 11, "magnetic_order": "ferromagnetic", "kind_of_order_is_decided_in_this_method": false}, "notes_on_the_results": {"notes": ["Those differ slightly, which adds to the error of any difference between the runs, and can by itself fail a check.", "The slab of (1 1 -2 6) gave no values. A run needed more time or memory than it was given.", "The remaining notes are on the crystal's structure and ground state.", "The lowest calculated mixture of competing phases rests on the fitted energy of Co, with which that metal's compounds are usually off by 0.1 eV for each of its atoms, and seldom by over 0.3. Alloys and other metal-rich compounds of Co are left out in r²SCAN+U, and one of them might lower the mixture.", "The magnetic order is undecided, since the lowest states are too close to rank with confidence."]}, "run_times": {"this_calculation": ["The learned potential PET-OMat, first guess at the structure, which DFT may not use (36 atoms): 21 s on 4 vCPUs (AMD EPYC).", "The learned potential PET-OMat, screening and relaxations of candidate slabs, 7 runs: from 6 s (at most 96 atoms) to 16 min (at most 200 atoms, 12 faces) on 16 vCPUs, summing to 34 min.", "r²SCAN+U single point, with its SCF unconverged, 5 runs (spin-polarised, cell with vacuum): from 45 min (108 atoms, 16 k-points) to 2.3 h (216 atoms, 6 k-points) on 32 vCPUs (Intel Xeon), summing to 8.3 h.", "r²SCAN+U single point, out of memory, 5 runs (spin-polarised, cell with vacuum): from 14 s (216 atoms, 6 k-points) to 96 s (180 atoms, 35 k-points) on 32 vCPUs, summing to 4.3 min.", "r²SCAN+U single point, 3 runs (spin-polarised, cell with vacuum): from 1.9 h (180 atoms, 12 k-points) to 4.7 h (108 atoms, 16 k-points) on 32 vCPUs (Intel Xeon), summing to 8.8 h.", "r²SCAN+U single point, 5 runs (spin-polarised): from 2.8 min (36 atoms, 96 k-points) to 26 min (108 atoms, 49 k-points, cell with vacuum) on 16 vCPUs, summing to 51 min.", "r²SCAN+U single point with band energies, 2 runs (36 atoms, bands at 1 k-point, spin-polarised): 35 s (3×3×3 k-mesh) and 80 s (60 k-points) on 16 vCPUs (Intel Xeon).", "HSE06 single point with band energies (36 atoms, 3×3×3 k-mesh, bands at 1 k-point, spin-polarised): 37 min on 32 vCPUs (Intel Xeon).", "PBEsol+U single point, 2 runs (36 atoms, 8 k-points, spin-polarised): 33 to 62 s each on 4 vCPUs (AMD EPYC).", "PBEsol+U search for the lowest filling of the orbitals (36 atoms, 8 k-points, spin-polarised, light settings): 11 min on 4 vCPUs (AMD EPYC).", "HSE06 single point with band energies (36 atoms, 3×3×3 k-mesh, bands at 1 k-point, spin-polarised): 1.7 min on 32 vCPUs (Intel Xeon).", "Together these used 596 vCPU-hours."]}}